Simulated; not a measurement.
{"formula": "ZnGaAl", "space_group": "Amm2", "property": "plasma frequency and Fermi velocity", "method": {"name": "r²SCAN", "program": "The DFT code and BoltzTraP2 26.3.1", "known_error": "In our tests on 28 metals, its plasma frequencies missed the measured ones by 13% in the median and were mostly too high, most of all in the magnets Fe and FeSn, at 1.7 and 2.6 times the measured."}, "notes": ["BoltzTraP2 interpolated the bands from 1734 irreducible k-points. The sums over the Fermi surface are at 300 K, without spin–orbit coupling. The plasma frequency is Drude's, unscreened. All electrons are taken to have one mean free path λ, which isn't calculated. Correlations that make electrons heavier are left out."], "values": {"plasma_frequency_eV": 10.03, "rms_fermi_velocity_1e5_m_per_s": 13.9, "resistivity_times_mean_free_path_1e-16_ohm_m2": 7.3, "lowest_plasma_frequency_eV": 8.97, "highest_plasma_frequency_eV": 11.46, "resistivity_times_mean_free_path_along_best_axis_1e-16_ohm_m2": 5.89, "resistivity_times_mean_free_path_along_worst_axis_1e-16_ohm_m2": 8.8}, "structure": {"cell": {"a": 2.845, "b": 2.896, "c": 11.868}, "sites": [["Zn", "2a", 0, 0, 0], ["Ga", "2a", 0, 0, 0.3156], ["Al", "2b", 0.5, 0, 0.6521]], "relaxed_in": "r²SCAN", "starting_structure": "a calculated one from the Alexandria database"}, "ground_state": {"method": "r²SCAN", "program": "dft", "energy_above_hull_meV_per_atom": 59, "magnetic_order": "none"}, "notes_on_the_results": {"notes": ["The plasma frequency is 11.46 eV along b, 9.47 along a and 8.97 along c, with a root mean square of 10.03. On their own k-mesh, these sums have 0.32 states per eV and atom at the Fermi level.", "The resistivity times λ is 5.89 × 10⁻¹⁶ Ω m² along b, 7.83 along a and 8.80 along c, with a harmonic mean of 7.30."]}, "run_times": {"this_property": ["r²SCAN single point with band energies, 4 runs (3 atoms, 896 k-points): from 16 s (bands at 265 k-points) to 24 s (bands at 643 k-points) on 4 vCPUs (Intel Xeon), summing to 75 s.", "r²SCAN single point with band energies (3 atoms, 896 k-points, bands at 1,734 k-points): 20 s on 16 vCPUs (Intel Xeon).", "BoltzTraP2, band interpolation and Boltzmann transport, 3 runs (3 atoms, 4 bands): from 10 s (643 irreducible k-points) to 18 s (1,734 irreducible k-points) on 4 vCPUs (AMD EPYC), summing to 40 s.", "Together these used 13 vCPU-minutes."]}}